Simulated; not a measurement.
{"formula": "C11H15LaO10", "space_group": "P-1", "property": "band gap", "method": {"name": "HSE06, without phonons or spin–orbit coupling, but for the values that name the coupling", "program": "dft", "known_error": "In our tests on crystals of molecules or rare-gas atoms, HSE06's gap was 2 to 4.6 eV narrower than our G₀W₀'s and 3.8 narrower than one measured band gap, though 0.3 above one edge of absorption."}, "notes": ["Coordinates of k are in the reciprocal axes of the conventional cell."], "values": {"band_gap_eV": 4.02, "gap_type": "direct", "valence_top_at": "zone-boundary point k = (0.5, −0.5, 0)", "conduction_bottom_at": "zone-boundary point k = (0.5, −0.5, 0)", "least_direct_gap_eV": 4.02, "band_gap_with_spin_orbit_eV": 4.02}, "structure": {"cell": {"a": 8.119, "b": 9.237, "c": 10.849, "alpha": 105.73, "beta": 99.37, "gamma": 110.51}, "sites": [["La", "2i", 0.1615, 0.2533, 0.0887], ["H", "2i", 0.0014, 0.7701, 0.2279], ["H", "2i", 0.0123, 0.7478, 0.526], ["H", "2i", 0.1624, 0.5962, 0.2715], ["H", "2i", 0.1873, 0.5607, 0.9941], ["H", "2i", 0.1637, 0.4664, 0.6908], ["H", "2i", 0.2098, 0.6754, 0.7224], ["H", "2i", 0.2395, 0.561, 0.5743], ["H", "2i", 0.3021, 0.0466, 0.323], ["H", "2i", 0.3234, 0.5038, 0.9359], ["H", "2i", 0.333, 0.5746, 0.3424], ["H", "2i", 0.3427, 0.2672, 0.7355], ["H", "2i", 0.4408, 0.8753, 0.2059], ["H", "2i", 0.4523, 0.3212, 0.4423], ["H", "2i", 0.4951, 0.846, 0.0539], ["H", "2i", 0.5244, 0.0476, 0.1546], ["C", "2i", 0.1081, 0.865, 0.528], ["C", "2i", 0.1053, 0.9931, 0.761], ["C", "2i", 0.1523, 0.8829, 0.413], ["C", "2i", 0.1759, 1.0048, 0.6435], ["C", "2i", 0.2448, 0.8735, 0.051], ["C", "2i", 0.2705, 0.0343, 0.4137], ["C", "2i", 0.2538, 0.5783, 0.6795], ["C", "2i", 0.2933, 0.1584, 0.6461], ["C", "2i", 0.3415, 0.1723, 0.5313], ["C", "2i", 0.4393, 0.9155, 0.1199], ["C", "2i", 0.4482, 0.6284, 0.7544], ["O", "2i", 0.0213, 0.8529, 0.766], ["O", "2i", 0.0739, 0.7473, 0.2958], ["O", "2i", 0.134, 0.7228, 0.9939], ["O", "2i", 0.1305, 0.1291, 0.8481], ["O", "2i", 0.19, 0.9865, 0.0523], ["O", "2i", 0.2262, 0.4693, 0.9786], ["O", "2i", 0.2169, 0.5171, 0.2708], ["O", "2i", 0.4216, 0.3087, 0.2925], ["O", "2i", 0.4544, 0.3235, 0.5358], ["O", "2i", 0.4859, 0.6131, 0.8671]], "relaxed_in": "r²SCAN+rVV10", "starting_structure": "a measured one from the Crystallography Open Database"}, "ground_state": {"method": "r²SCAN+rVV10", "program": "dft", "energy_above_hull_meV_per_atom": 116, "band_gap_eV": 3.18, "magnetic_order": "none"}, "notes_on_the_results": {"notes": ["The valence bands are as high at the zone-boundary point k = (0.5, −0.5, 0.5), to within 0.01 eV.", "Spin–orbit coupling doesn't change the gap in r²SCAN on this structure, and so is taken not to change HSE06's."]}, "run_times": {"this_property": ["HSE06 single point with band energies (74 atoms, 12 k-points, bands at 6 k-points): 62 s on 32 vCPUs (Intel Xeon).", "r²SCAN single point, 2 runs (74 atoms): 17 s (18 k-points) and 60 s (60 k-points) on 16 vCPUs (Intel Xeon).", "r²SCAN single point with band energies, 3 runs (74 atoms, 18 k-points): from 14 s (bands at 15 k-points) to 75 s (bands at 97 k-points) on 16 vCPUs, summing to 2.2 min.", "r²SCAN+SOC single point with band energies (74 atoms, 18 k-points, with a search for the band edges over many further k-points): 31 s on 16 vCPUs (AMD EPYC).", "Together these used 98 vCPU-minutes.", "Of these, the runs added for a study of the band edges with spin–orbit coupling (methods run: r²SCAN, r²SCAN+SOC) used 65 vCPU-minutes.", "A calculation may also rest on runs that weren't added for it."]}}